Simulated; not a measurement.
{"formula": "NbMnSi", "space_group": "P4/nmm", "property": "optical response and colour of a metal", "method": {"name": "r²SCAN", "program": "dft", "known_error": "In our tests on 21 metals, its reflectance near 633 nm missed the measured one by 4 percentage points in the median, but by 19 to 28 in copper, TiN and AuAl₂, and in an earlier test by 38 in VN."}, "notes": ["The spectrum is that of independent particles, without local fields or spin–orbit coupling. The free electrons' damping isn't calculated, but taken as 0.1 eV. The transitions between bands are smeared by 0.1 eV, and their lifetimes, which would smooth peaks and dips, are left out.", "A reflectance is a flat surface's at normal incidence, and the colour is that of its mirror reflection in daylight. They and ε are means over polarisations. The film is free-standing and has that mean ε, and the sunlight is AM1.5G. The sphere is far smaller than the wavelength, and a value for a range is a mean over photon energy.", "These are the figures of the magnetic order that is given, and can change much with that order. The plasma energy and colour can be far off if the moments are false.", "The lowest plasmon is taken as the first energy at which ε₁ rises through zero with an ε₂ under 2, or under 5 if that zero is sharp. The strongest peak of energy loss can lie far higher. Over 8 eV ε₁ often grazes zero, so the plasmon can be many eV wide, and another zero could have counted. Its energy hasn't been tested against measurement.", "The remaining notes are on the crystal's structure and ground state.", "r²SCAN can give a metal moments that are too large, or that the real one lacks, and can choose the wrong order."], "caution": "The crystal's structure or ground state is in some doubt; see the notes after the results.", "structure": {"origin_choice": 2, "cell": {"a": 3.569, "c": 6.68}, "sites": [["Nb", "2c", 0.25, 0.25, 0.3554], ["Mn", "2a", 0.75, 0.25, 0], ["Si", "2c", 0.25, 0.25, 0.757]], "relaxed_in": "r²SCAN", "starting_structure": "a calculated one from the Alexandria database"}, "values": {"unscreened_plasma_energy_of_free_electrons_eV": 3.75, "least_unscreened_plasma_energy_over_polarisations_eV": 3.67, "polarisation_of_plasmon_and_onset": "none, as they are those of the mean ε", "lowest_plasmon_eV": 19.99, "interband_onset_eV": null, "reflectance_percent": {"450 nm": 49, "550 nm": 54, "633 nm": 54, "650 nm": 54}, "permittivity_at_633_nm": {"ε1": 3.3, "ε2": 23}, "interband_ε2": {"0.5 eV": 49, "0.75 eV": 46, "1 eV": 41, "1.25 eV": 30, "1.5 eV": 26, "2 eV": 23, "3 eV": 18, "5 eV": 8.7}, "colour_CIELAB": {"L*": 78, "a*": -1, "b*": 4, "C*": 4}, "sunlight_absorbed_by_an_opaque_piece_percent": 43, "daylight_through_a_10_nm_film_percent": 21, "width_of_hyperbolic_range_eV": 0.0, "absorption_of_a_small_sphere_in_water_um2_per_um3": {"400 to 700 nm": 12, "700 to 1350 nm": 4.8}, "mean_interband_ε2_from_800_to_2500_nm": 38}, "ground_state": {"method": "r²SCAN", "program": "dft", "energy_above_hull_meV_per_atom": 43, "magnetic_order": "ferromagnetic"}, "notes_on_the_results": {"notes": ["The free electrons' plasma energy is 3.75 eV (3.8 across c and 3.7 along c). The mean ε₁ first rises through zero at 0.68 eV, but with an ε₂ of 51 that is too damped to count as a plasmon. The lowest zero that is sharp, or has little loss, is the plasmon at 19.99 eV.", "Up to 8 eV, the mean ε₂ of the transitions between bands has a local peak of 9.0 at 6.2 eV. It is already over 1 at 0.3 eV, the lowest energy that is looked at, so no onset is given. A clear window, in which it stays under 1 just above the plasmon, is looked for only where the plasmon lies under 5 eV.", "At 633 nm, depending on the polarisation, it reflects 52% across c and 57% along c, a contrast of 5 points.", "The absorption of a small sphere of it in water has no strong, clear peak between 0.5 and 5 eV, but rises to 58 μm² per μm³ by 5 eV. The sphere's plasmon needs ε₁ near −3.5 and a small ε₂.", "From 2.09 eV to 3.18 eV, ε₁ is negative for one polarisation and positive for another, and that is the widest of several such stretches. But to count as hyperbolic it has to be larger in size than ε₂ in both, and no such range is 0.05 eV wide. Within that stretch it comes nearest at 2.26 eV, where ε is 2.3 + 20i across c and −2.6 + 23i along c.", "The remaining notes are on the crystal's structure and ground state.", "The crystal lies 43 meV per atom above another structure of this formula, one built by analogy with a form of NbFeSi, in space group Pnma.", "Another structure of this formula, a measured one (COD 1008919) in space group P-62m, lies 32 meV per atom below the crystal."]}, "run_times": {"this_property": ["r²SCAN single point with independent-particle optics (6 atoms, 1,024 k-points, 83 bands, k·p interpolation between the k-points, spin-polarised): 2.2 min on 4 vCPUs (Intel Xeon)."]}}